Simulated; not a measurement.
{"series": "Zr in silicides, on a metal's site", "what_changes": "the host", "about": "These values are gathered from the members' own records, and the series may have further members that aren't given here. A pair of members is compared in the methods that have both. The methods disagree on it if two put it in opposite orders, each by more than any stated margin, and it's otherwise too close to tell if one is within that margin. Signs are counted likewise. A percentage is null where the mean size is within the margin. Agreement between methods doesn't show that they're right.", "quantities": [{"quantity": "the solution energy from the guest's element, with the replaced atom going to its own pure element, in eV", "methods_and_checks": [{"for": ["C49 TiSi₂ (Ti site)", "TiSi (Ti site)", "Ti₅Si₃ (Ti site)", "Ni₂Si (Ni site)", "Ni₃Si (Ni site)", "NbSi₂ (Nb site)", "MoSi₂ (Mo site)", "Mo₃Si (Mo site)", "RhSi (Rh site)", "Pd₂Si (Pd site)", "TaSi₂ (Ta site)", "WSi₂ (W site)", "IrSi (Ir site)"], "about": "Calculated in the DFT code at 0 K, at r²SCAN's structures, which began from a learned potential's search. The other methods are single points. These solution energies haven't been checked against measurements."}, {"for": ["VSi₂ (V site)", "CoSi (Co site)"], "about": "The other methods are single points. These solution energies haven't been checked against measurements."}], "members": [{"member": "C49 TiSi₂ (Ti site)", "r²SCAN": 0.04, "PBEsol": 0.06, "RPBE": -0.03, "optB86b-vdW": -0.01}, {"member": "TiSi (Ti site)", "r²SCAN": -0.03, "PBEsol": -0.04, "RPBE": -0.08, "optB86b-vdW": -0.05}, {"member": "Ti₅Si₃ (Ti site)", "r²SCAN": -0.1, "PBEsol": -0.11, "RPBE": -0.13, "optB86b-vdW": -0.12}, {"member": "VSi₂ (V site)"}, {"member": "CoSi (Co site)"}, {"member": "Ni₂Si (Ni site)", "r²SCAN": 1.02, "PBEsol": 1.09, "RPBE": 0.72, "optB86b-vdW": 0.82}, {"member": "Ni₃Si (Ni site)", "r²SCAN": 1.1, "PBEsol": 1.06, "RPBE": 0.77, "optB86b-vdW": 0.82}, {"member": "NbSi₂ (Nb site)", "r²SCAN": 0.18, "PBEsol": 0.09, "RPBE": 0.12, "optB86b-vdW": 0.02}, {"member": "MoSi₂ (Mo site)", "note": "Its own record lists a doubt.", "r²SCAN": 1.33, "PBEsol": 1.05, "RPBE": 1.06, "optB86b-vdW": 0.95}, {"member": "Mo₃Si (Mo site)", "r²SCAN": -0.07, "PBEsol": -0.11, "RPBE": -0.04, "optB86b-vdW": -0.15}, {"member": "RhSi (Rh site)", "note": "Its own record lists a doubt.", "r²SCAN": 1.73, "PBEsol": 1.73, "RPBE": 1.54, "optB86b-vdW": 1.5}, {"member": "Pd₂Si (Pd site)", "note": "Its own record lists a doubt.", "r²SCAN": -0.31, "PBEsol": -0.26, "RPBE": -0.33, "optB86b-vdW": -0.32}, {"member": "TaSi₂ (Ta site)", "r²SCAN": -0.08, "PBEsol": -0.2, "RPBE": -0.2, "optB86b-vdW": -0.27}, {"member": "WSi₂ (W site)", "note": "Its own record lists a doubt.", "r²SCAN": 0.58, "PBEsol": 0.32, "RPBE": 0.3, "optB86b-vdW": 0.23}, {"member": "IrSi (Ir site)", "note": "Its own record lists a doubt.", "r²SCAN": 0.54, "PBEsol": 0.46, "RPBE": 0.41, "optB86b-vdW": 0.3}]}, {"quantity": "the migration barrier of the guest and a vacancy as a pair, along the easiest direction, in eV"}, {"quantity": "the activation energy at a fixed concentration of vacancies, in eV"}, {"quantity": "the binding energy of the lowest pair of the guest and a vacancy, positive where they attract, in eV"}]}